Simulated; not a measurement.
{"formula": "ZrNiP2", "space_group": "P4/nmm", "property": "orbital make-up of the electronic states", "method": {"name": "r²SCAN, with Löwdin's projections of the states", "program": "our DFT code", "known_error": "In our tests on 61 crystals, our DFT code and VASP agreed within 0.05 eV on a centre and 1 point on a share nine times in ten, but another choice of orbitals often changes a share by 10 to 60% of itself, and typically moves a centre by 0.1 eV, or by 0.3 for an early metal's d and 0.7 for a metal's p."}, "notes": ["Our DFT code projects the states on free atoms' orbitals, made orthogonal by Löwdin's method, and our own script averages over energy, so counts and shares are approximate.", "A shell's centre is the mean energy of the middle 80% of its filled states, over all its element's atoms, and its marks are the means around their 10% and 90% points. Its count includes its share of the bonds, so a formally empty shell has one too.", "Energies are from the Fermi level, and states are counted down to −12 eV, or −17 for Zr 4d and P 3p. A shell may have gaps between its marks, so its centre is a mean and needn't be a level. Weight in a distant band can pull a mark far out, and the centre too.", "Densities of states are of both spins, and are converged to about 5%, except beside narrow peaks and in dips. Those at the Fermi level are averaged over about 0.1 eV, so beside a steep edge they take in its tail.", "The rest of the states lies in shells that aren't named, such as most elements' outer s, or in no orbital, as between the atoms. Most metals' empty p shells aren't projected on, so their neighbours' counts and shares take in part of that weight."], "structure": {"origin_choice": 2, "cell": {"a": 3.597, "c": 8.942}, "sites": [["Zr", "2c", 0.25, 0.25, 0.2695], ["Ni", "2a", 0.75, 0.25, 0], ["P", "2b", 0.75, 0.25, 0.5], ["P", "2c", 0.25, 0.25, 0.8469]], "relaxed_in": "r²SCAN", "starting_structure": "a calculated one from the Materials Project"}, "values": {"filled_shells": {"Zr 4d": {"electrons_per_atom": 3.2, "centre_eV": -3.39, "lower_mark_eV": -9.1, "upper_mark_eV": -0.5}, "Ni 3d": {"electrons_per_atom": 8.9, "centre_eV": -2.36, "lower_mark_eV": -4.7, "upper_mark_eV": -0.6}, "P 3p": {"electrons_per_atom": 3.6, "centre_eV": -4.7, "lower_mark_eV": -7.8, "upper_mark_eV": -1.7}}, "states_at_the_fermi_level_per_eV_per_atom": 0.25, "mean_states_per_eV_per_atom_in_ranges_from_the_fermi_level": {"−1.5 to 0 eV": 0.63, "−0.3 to 0 eV": 0.69, "0 to 0.3 eV": 0.27, "0 to 1.5 eV": 0.3}, "shares_at_the_fermi_level_percent": {"P 3p": 35, "Ni 3d": 34, "Zr 4d": 20, "the rest": 12}, "states_at_the_fermi_level_per_eV_per_atom_of_its_element": {"Zr 4d": 0.2, "Ni 3d": 0.34, "P 3p": 0.18}}, "ground_state": {"method": "r²SCAN", "program": "our DFT code", "energy_above_hull_meV_per_atom": 25, "magnetic_order": "none"}, "notes_on_the_results": {"notes": ["Within 1.5 eV of the Fermi level the density of states, per eV and atom and averaged over about 0.1 eV, is highest (1.28) at the lower end of that range. Within 1.5 eV of the Fermi level it is lowest (0.23) at +0.35 eV."]}, "run_times": {"this_property": ["Our DFT code, r²SCAN single point with density of states (8 atoms, 400 k-points, 2,592-point k-mesh for the density of states): 18 s on 16 vCPUs (AMD EPYC)."]}}